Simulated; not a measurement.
{"formula": "AgInUTe3", "space_group": "Cmcm", "property": "magnetic ground state among collinear orders", "method": {"name": "r²SCAN+rVV10", "program": "dft", "known_error": "On compounds of Ce, Yb and the actinides in our tests, it told rightly whether a magnet has a net moment or is an antiferromagnet in 29 of 41, and gave moments to 30 of 43 that have no magnetic order. Its competing phases and elements may have used any of our builds. Put on one zero, their energies agreed within 0.13 meV per atom in nine of ten, but about one magnetic run in fifty ended in another state."}, "notes": ["The moments are spins alone, and a site's is that within a sphere whose radius is about 0.4 of its atom's shortest bond.", "A label such as Te2 counts that element's sites, in the structure's order.", "The values with spin–orbit coupling rest on a further run, with no atom moved and the spins started along c. All the others leave it out. A small change in an actinide's spin doesn't show that the coupling matters little.", "A partly filled 5f shell has several states in r²SCAN, and a calculation can end in one that is up to 0.1 eV per atom above the lowest, with another gap and another ranking of the magnetic orders. In our tests, r²SCAN's volumes for metals with moments on uranium ran from 4% too small to 7% too large.", "The moments on uranium are the spins alone, without the orbital moment, which opposes the spin and is usually as large or larger. The real moments on uranium, and their order, may be quite different, and in many such metals they vanish.", "DFT can miss strong correlation in the 5f bands of uranium, so the real states at the Fermi level may be quite different.", "r²SCAN+rVV10 can give a metal moments that are too large, or that the real one lacks, and can choose the wrong order."], "caution": "Some of these results are doubtful; see the notes after them.", "structure": {"cell": {"a": 4.382, "b": 14.964, "c": 11.314}, "sites": [["Ag", "4c", 0, 0.4669, 0.25], ["In", "4c", 0, 0.7586, 0.25], ["U", "4a", 0, 0, 0], ["Te", "4c", 0, 0.0841, 0.25], ["Te", "8f", 0, 0.3602, 0.0502]], "relaxed_in": "r²SCAN+rVV10", "starting_structure": "a calculated one from the Open Quantum Materials Database"}, "values": {"magnetic_order": "antiferromagnetic", "kind_of_order_is_decided_in_this_method": true, "net_moment_μB_per_formula_unit": 0.0, "site_moments_μB": {"U": [2.28, -2.28], "Te2": [0.07, -0.07]}, "with_spin_orbit": {"sizes_of_spin_moments_μB": {"U": 2.12}}, "without_it_on_the_same_k_points": {"sizes_of_spin_moments_μB": {"U": 2.28}}, "list_of_orders": [{"order": "the ground state's order (spins opposed in none of the U–U pairs at 4.36 Å, all at 5.64 Å and none at 7.81 Å)", "energy_meV_per_magnetic_atom": -8.5}, {"order": "spins opposed in none of the U–U pairs at 4.36 Å, none at 5.64 Å and all at 7.81 Å", "energy_meV_per_magnetic_atom": -8.0}, {"order": "spins opposed in none of the U–U pairs at 4.36 Å, all at 5.64 Å and all at 7.81 Å", "energy_meV_per_magnetic_atom": -0.2}, {"order": "parallel spins", "energy_meV_per_magnetic_atom": 0}, {"order": "spins opposed in all of the U–U pairs at 4.36 Å, none at 5.64 Å and half at 7.81 Å", "energy_meV_per_magnetic_atom": 0.5}]}, "ground_state": {"method": "r²SCAN+rVV10", "program": "dft", "energy_above_hull_meV_per_atom": 74}, "notes_on_the_results": {"notes": ["By their coarse meshes of k-points, the list's energies can be several meV off.", "Spins are parallel out to 4.38 Å, and opposed in all of the U–U pairs at 5.66 Å and in all at 7.16 Å. The spins form alternating (001) layers, 5.7 Å apart.", "This is the lowest state found from ten collinear starts. The list's distances and energies, per U, are from rougher runs with fewer k-points, on the structure relaxed from parallel spins. With the two compared states relaxed and with the full k-points, this state lies 12.6 meV per U below parallel spins. The list leaves out further states, from +2.1 up."]}}